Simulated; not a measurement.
{"formula": "SrAgSn", "space_group": "Imm2", "property": "electric field gradients and quadrupole couplings", "method": {"name": "r²SCAN", "program": "dft", "known_error": "In our tests on 74 crystals, 83 quadrupole couplings of various elements lay typically 10% from the measured ones, and within 25% four times in five, though small ones can be far off."}, "notes": ["The gradients are for atoms at rest. Vzz is the tensor's principal value of largest size. A coupling is the size of eQVzz/h, for the isotope's tabulated quadrupole moment Q (Stone, IAEA, INDC(NDS)-0833, 2021). A site's number counts its element's sites in the structure's order.", "Spin–orbit coupling is left out, which can move the gradients at and beside Sn. In our tests it moved some heavy elements' by next to nothing, and Bi's in Bi₂Se₃ by over half."], "caution": "Some of these results are doubtful; see the notes after them.", "values": {"sites": {"Sr1": {"Vzz_1e21_V_per_m2": 0.99, "asymmetry": 0.01, "Vzz_axis": "along c", "isotope": "87Sr", "quadrupole_coupling_size_MHz": 7.33, "highest_NQR_line_MHz": 1.22}, "Sr2": {"Vzz_1e21_V_per_m2": -1.29, "asymmetry": 0.46, "Vzz_axis": "along b", "isotope": "87Sr", "quadrupole_coupling_size_MHz": 9.54, "highest_NQR_line_MHz": 1.56}, "Ag": {"Vzz_1e21_V_per_m2": 17.5, "asymmetry": 0.07}, "Sn": {"Vzz_1e21_V_per_m2": 17.4, "asymmetry": 0.0}}}, "structure": {"cell": {"a": 4.948, "b": 7.751, "c": 8.528}, "sites": [["Sr", "2a", 0, 0, 0], ["Sr", "2b", 0, 0.5, 0.0639], ["Ag", "4d", 0, 0.2208, 0.3673], ["Sn", "4d", 0, 0.299, 0.6993]], "relaxed_in": "r²SCAN", "starting_structure": "a guess, made by putting other elements into another crystal's structure, and relaxing or resizing it with learned potentials"}, "ground_state": {"method": "r²SCAN", "program": "dft", "energy_above_hull_meV_per_atom": 0, "magnetic_order": "none"}, "notes_on_the_results": {"notes": ["At Ag and Sn, a coarser mesh of k-points may change the gradient by up to a quarter, or by 0.04 × 10²¹ V/m² where it is small.", "The remaining notes are on the crystal's structure and ground state.", "An estimate puts this formula's other structure higher. It rests on a stored DFT result in the DFT code's r²SCAN+rVV10, shifted by a fit to the scale of the DFT code's r²SCAN. Only the shift depends on a structure that a learned potential relaxed."]}, "run_times": {"this_property": ["r²SCAN single point with electric field gradients, 2 runs (6 atoms): 15 s (1,215 k-points) and 22 s (2,592 k-points) on 16 vCPUs (AMD EPYC)."]}}